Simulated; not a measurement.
{"formula": "CaZnGe", "space_group": "P-6m2", "property": "Seebeck coefficient against doping and temperature", "of": {"carriers": "holes"}, "method": {"name": "Boltzmann equation at a constant relaxation time, on HSE06's bands with spin–orbit coupling, as our own script fitted them to its levels and r²SCAN's", "program": "The DFT code and BoltzTraP2 26.3.1", "known_error": "In our tests on five undoped semimetals at 300 K, it had the wrong sign in two, and missed the measured coefficients by 8 to 79 μV/K, while it gave another, Fe₂VAl, a false gap of about 1 eV. In later tests with the DFT code on ScAs and WSi₂, whose bands overlap by over 1 eV, it had the right signs, and missed their small coefficients by up to 7 μV/K. Our only test on a doped crystal whose bands overlap by over 0.1 eV in r²SCAN was Cu₃SbSe₄, which is really a semiconductor, and there it missed measured coefficients by up to 370 μV/K. Our checks add no k-points between the lines that a note describes, so a value can occasionally be off by several times what they show, above all where many bands cross near an edge, as in a supercell."}, "notes": ["Each mass is that of one parabolic band with as many holes and the same conductivity or Seebeck coefficient. Those are of the holes alone, and count the undoped crystal's own among them.", "The values without an axis are for grains of all orientations side by side.", "While one sign of carrier conducts, the coefficient depends on how the relaxation time changes with energy, and not on its length. The second set of values has scattering in proportion to the density of states, which in doped crystals missed measurements by more, nearly always falling short, and sometimes had the wrong sign. Among undoped semimetals it had the measured sign in CoSi, NbP, NbAs, TaAs and ScAs, but on r²SCAN's bands not in Fe₂VAl.", "Doping only moves the Fermi level in the static crystal's bands, which is crude at 10²¹ per cm³. Phonon drag and polarons are left out, and whether the crystal can be so doped or so heated isn't calculated."], "caution": "Some of these results are doubtful; see the notes after them.", "values": {"net_doping_per_cm3": [1e+18, 1e+19, 1e+20, 1e+21], "seebeck_coefficient_microvolt_per_K": {"300 K": [-13, -12, -12, 14], "600 K": [-10, -10, -8, 22], "900 K": [0, 0, 2, 29]}, "seebeck_coefficient_with_scattering_by_density_of_states_microvolt_per_K": {"300 K": [46, 47, 56, 8], "600 K": [78, 78, 80, 26], "900 K": [74, 74, 73, 30]}, "seebeck_coefficient_by_axis_microvolt_per_K": {"a": {"300 K": [-8, -8, -7, 15], "600 K": [-4, -3, -2, 25], "900 K": [6, 6, 8, 32]}, "c": {"300 K": [-47, -47, -48, -2], "600 K": [-59, -59, -60, -23], "900 K": [-58, -58, -59, -27]}}, "conductivity_over_relaxation_time_1e18_per_ohm_m_s": {"300 K": [79, 79, 78, 85], "600 K": [81, 81, 81, 88], "900 K": [85, 85, 84, 94]}, "conductivity_over_relaxation_time_by_axis_1e18_per_ohm_m_s": {"a": {"300 K": [110, 110, 100, 120], "600 K": [110, 110, 110, 120], "900 K": [110, 110, 110, 130]}, "c": {"300 K": [28, 27, 26, 15], "600 K": [27, 27, 25, 15], "900 K": [26, 26, 25, 17]}}, "undoped_seebeck_coefficient_microvolt_per_K": {"300 K": -13, "600 K": -10, "900 K": 0}, "undoped_seebeck_coefficient_with_scattering_by_density_of_states_microvolt_per_K": {"300 K": 46, "600 K": 78, "900 K": 74}, "undoped_seebeck_coefficient_by_axis_microvolt_per_K": {"a": {"300 K": -8, "600 K": -4, "900 K": 6}, "c": {"300 K": -47, "600 K": -59, "900 K": -58}}, "undoped_conductivity_over_relaxation_time_1e18_per_ohm_m_s": {"300 K": 79, "600 K": 81, "900 K": 85}, "undoped_conductivity_over_relaxation_time_by_axis_1e18_per_ohm_m_s": {"a": {"300 K": 110, "600 K": 110, "900 K": 110}, "c": {"300 K": 28, "600 K": 27, "900 K": 26}}, "undoped_carriers_of_each_sign_per_cm3": {"300 K": 5.8e+20, "600 K": 6.2e+20, "900 K": 6.9e+20}, "fermi_level_below_the_valence_band_top_eV": {"300 K": [0.69, 0.69, 0.7, 0.86], "600 K": [0.7, 0.7, 0.71, 0.87], "900 K": [0.72, 0.72, 0.73, 0.88]}, "conductivity_mass_in_electron_masses": {"300 K": [0.29, 0.29, 0.29, 0.34], "600 K": [0.29, 0.29, 0.3, 0.34], "900 K": [0.31, 0.31, 0.31, 0.35]}, "seebeck_mass_in_electron_masses": {"300 K": [0.45, 0.45, 0.45, 0.49], "600 K": [0.45, 0.45, 0.45, 0.51], "900 K": [0.47, 0.47, 0.47, 0.54]}, "highest_power_factor_over_relaxation_time_1e10_W_per_m_K2_s": {"300 K": 1.6, "600 K": 4.2, "900 K": 7.8}, "doping_at_that_power_factor_per_cm3": {"300 K": 1e+21, "600 K": 1e+21, "900 K": 1e+21}, "seebeck_coefficient_at_that_power_factor_microvolt_per_K": {"300 K": 14, "600 K": 22, "900 K": 29}, "overlap_of_these_bands_eV": 0.78}, "structure": {"cell": {"a": 4.229, "c": 12.68}, "sites": [["Ca", "1a", 0, 0, 0], ["Ca", "2g", 0, 0, 0.3347], ["Zn", "1d", "1/3", "2/3", 0.5], ["Zn", "2i", "2/3", "1/3", 0.1663], ["Ge", "1f", "2/3", "1/3", 0.5], ["Ge", "2h", "1/3", "2/3", 0.1718]], "relaxed_in": "r²SCAN", "starting_structure": "a calculated one from the Open Quantum Materials Database"}, "ground_state": {"method": "r²SCAN", "program": "dft", "energy_above_hull_meV_per_atom": 19, "magnetic_order": "none"}, "notes_on_the_results": {"notes": ["The bands are r²SCAN's, corrected by a fit to HSE06's own levels at 38 k-points. Near the edges the fit misses a point that is left out of it by about 4 meV, on average.", "The bands have an overlap of 0.78 eV, against an overlap of 0.86 eV in r²SCAN with spin–orbit coupling. A narrow gap or an overlap can change much with the method, and these results with it. HSE06 was made self-consistent on a thin k-mesh, which can widen a narrow gap by about 0.05 eV.", "The sums count the calculated bands' states within 1.2 eV of the band edges, with BoltzTraP2's limit on the Fermi function's argument (fd._FD_XMAX) set to 60. For the second set, our script finds the mean squared velocity at each energy in bins of 0.005 meV, on up to eight randomly shifted k-meshes.", "BoltzTraP2 interpolated the bands from 1,092 k-points that symmetry leaves distinct, and misses further points in and around the overlap by about 1 meV. The crystal's lattice planes lie up to 12.7 Å apart, so each k-point near a band edge was put on a line of 12 across the zone, at right angles to those planes. As a check, the sums were repeated with lines of half as many, and with a Fourier series that is smoother from one line to the next, and on a coarser mesh of the interpolated bands, each time with other random shifts. That changes the given tables of Seebeck coefficients and conductivities by 1% or less, with a coefficient's size taken as at least 86 μV/K and at most 500.", "If the real crystal has a gap, even HSE06 may leave it too narrow or closed, since the structure was relaxed without one, which can move the bonds that set it.", "The undoped crystal's own electrons and holes change the coefficient by 10 μV/K or more up to 10²⁰ per cm³ at 300 K, up to 10²⁰ at 600 K and up to 10²¹ at 900 K, and the second set's often at heavier doping and lower temperature too. Those values, of which some even have their sign reversed, hang on the overlap, and on giving electrons and holes the same relaxation time.", "The undoped values hang on the overlap, and the coefficient above all on the assumption that electrons and holes have the same relaxation time. At 300 and 600 K the two sets disagree even in its sign, so the bands alone don't settle it.", "The highest power factor is sought among the dopings of 10¹⁷ to 10²¹ per cm³ that give the coefficient the carriers' own sign, and leave the Fermi level within 0.5 eV of the overlap. At 300, 600 and 900 K it is still rising at one of those limits. At 300, 600 and 900 K its coefficient is under 100 μV/K in size, so the carriers' own conduction of heat would leave a poor thermoelectric.", "The remaining notes are on the crystal's structure and ground state.", "The crystal lies 19 meV per atom above another structure of this formula, one from the Materials Project in space group P6_3/mmc."]}, "run_times": {"this_property": ["r²SCAN+SOC single point with band energies, 11 runs (9 atoms, 400 k-points): from 16 s (bands at 8 k-points) to 56 s (bands at 123 k-points) on 16 vCPUs (AMD EPYC), summing to 6.9 min.", "Gaussian-process model of a hybrid's correction to the bands, 3 runs: 2 to 3 s each on 4 vCPUs (AMD EPYC), summing to 7 s.", "HSE06+SOC single point with band energies, 2 runs (9 atoms, 32 k-points, light settings): 3.7 min (bands at 12 k-points) and 4.5 min (bands at 18 k-points) on 16 vCPUs (AMD EPYC).", "r²SCAN+SOC single point with band energies, 4 runs (9 atoms, 400 k-points): from 66 s to 95 s (both of those: bands at 114 k-points) on 16 vCPUs (Intel Xeon), summing to 5.7 min.", "BoltzTraP2, band interpolation and Boltzmann transport, 4 runs (9 atoms, 20 bands): from 53 s to 1.7 min (both of those: 1,092 irreducible k-points) on 4 vCPUs, summing to 5.1 min.", "Together these used 5.9 vCPU-hours."]}}